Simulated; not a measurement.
{"formula": "C2H10CrN2O4", "space_group": "P2_12_12_1", "property": "orbital make-up of the electronic states", "method": {"name": "r²SCAN+U+rVV10 (U = 1 eV on Cr), with Löwdin's projections of the states", "program": "our DFT code", "known_error": "In our tests on eleven compounds of Cr to Ni, VASP's U, which acts on other orbitals than our DFT code's, gave the d states 1 to 9 points more of the valence edge, in one made the lowest empty state another band's, and moved the d states' centre up by up to 0.4 eV and the anion's p down by up to 0.6 in the five where those were compared, while another choice of orbitals often changes a share by 10 to 60% of itself."}, "notes": ["Our DFT code projects the states on free atoms' orbitals, made orthogonal by Löwdin's method, and our own script averages over energy, so counts and shares are approximate.", "A shell's centre is the mean energy of the middle 80% of its filled states, over all its element's atoms, and its marks are the means around their 10% and 90% points. Its count includes its share of the bonds, so a formally empty shell has one too.", "What a shell has below the lowest energy that is counted, as in the 2s bands of N, O and F, is left out, so its count can be short.", "Energies are from the valence-band top, and states are counted down to −12 eV. A shell may have gaps between its marks, so its centre is a mean and needn't be a level. Weight in a distant band can pull a mark far out, and the centre too.", "The U lowers the filled states of the shell that it acts on and raises the empty ones, so these figures depend on its size.", "The shares of the highest filled and the lowest empty state are means over any states that are degenerate with them. Those within 0.3 eV can differ, since a flatter band nearby can outweigh that state.", "The rest of the states lies in shells that aren't named, such as most elements' outer s, or in no orbital, as between the atoms. Most metals' empty p shells aren't projected on, so their neighbours' counts and shares take in part of that weight.", "The remaining notes are on the crystal's structure and ground state.", "In our tests on oxides, the gap in r²SCAN with a U missed measured ones by 0.5 eV on average, and was about as often too wide as too narrow."], "values": {"filled_shells": {"N 2p": {"electrons_per_atom": 3.9, "centre_eV": -6.35, "lower_mark_eV": -8.3, "upper_mark_eV": -2.7}, "H 1s": {"electrons_per_atom": 0.5, "centre_eV": -5.5, "lower_mark_eV": -8.9, "upper_mark_eV": -2.3}, "Cr 3d": {"electrons_per_atom": 3.9, "centre_eV": -3.06, "lower_mark_eV": -3.7, "upper_mark_eV": -2.5}, "C 2p": {"electrons_per_atom": 2.9, "centre_eV": -4.53, "lower_mark_eV": -8.0, "upper_mark_eV": -2.1}, "O 2p": {"electrons_per_atom": 4.7, "centre_eV": -1.55, "lower_mark_eV": -3.5, "upper_mark_eV": -0.1}}, "shares_within_0.3_eV_of_the_valence_band_top_percent": {"O 2p": 94, "N 2p": 3, "C 2p": 1, "H 1s": 1, "the rest": 1}, "shares_within_0.3_eV_of_the_conduction_band_bottom_percent": {"Cr 3d": 54, "O 2p": 38, "H 1s": 2, "N 2p": 1, "the rest": 5}, "shares_of_the_highest_filled_state_percent": {"O 2p": 93, "N 2p": 5, "C 2p": 1, "H 1s": 1, "the rest": 1}, "shares_of_the_lowest_empty_state_percent": {"Cr 3d": 54, "O 2p": 37, "H 1s": 3, "N 2p": 1, "C 2p": 1, "the rest": 5}}, "structure": {"cell": {"a": 6.472, "b": 8.748, "c": 11.824}, "sites": [["N", "4a", 0.0334, 0.1495, 0.3088], ["N", "4a", 0.0505, 0.1145, 0.9106], ["H", "4a", 0.059, 0.661, 0.1197], ["H", "4a", 0.0361, 0.6187, 0.5152], ["H", "4a", 0.059, 0.6443, 0.2634], ["H", "4a", 0.0493, 0.6277, 0.6579], ["H", "4a", 0.0523, 0.9184, 0.3518], ["H", "4a", 0.0583, 0.8822, 0.8671], ["H", "4a", 0.1315, 0.2438, 0.2993], ["H", "4a", 0.1521, 0.2066, 0.9117], ["H", "4a", 0.2107, 0.9758, 0.2353], ["H", "4a", 0.2195, 0.9341, 0.9823], ["Cr", "4a", 0.1609, 0.5108, 0.8923], ["C", "4a", 0.1552, 0.0069, 0.3194], ["C", "4a", 0.1646, 0.9686, 0.8992], ["O", "4a", 0.0713, 0.9448, 0.6041], ["O", "4a", 0.1767, 0.639, 0.3937], ["O", "4a", 0.202, 0.6096, 0.775], ["O", "4a", 0.2092, 0.6179, 0.0016]], "relaxed_in": "r²SCAN+U+rVV10 (U = 1 eV on Cr)", "starting_structure": "a measured one from the Crystallography Open Database"}, "ground_state": {"method": "r²SCAN+U+rVV10", "program": "our DFT code", "energy_above_hull_meV_per_atom": 198, "magnetic_order": "none"}, "notes_on_the_results": {"notes": ["The remaining notes are on the crystal's structure and ground state.", "Its volume ends 5% smaller than in the measured structure from which it began. The calculation leaves out thermal and zero-point expansion."]}, "run_times": {"this_property": ["Our DFT code, r²SCAN+U+rVV10 single point with density of states (76 atoms, 36 k-points, 315-point k-mesh for the density of states): 3.3 min on 16 vCPUs (Intel Xeon)."]}}